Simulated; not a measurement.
{"formula": "Ca5Ga5Sn", "space_group": "P-6m2", "property": "orbital make-up of the electronic states", "method": {"name": "r²SCAN, with Löwdin's projections of the states", "program": "our DFT code", "known_error": "In our tests on 61 crystals, our DFT code and VASP agreed within 0.05 eV on a centre and 1 point on a share nine times in ten, but another choice of orbitals often changes a share by 10 to 60% of itself, and typically moves a centre by 0.1 eV, or by 0.3 for an early metal's d and 0.7 for a metal's p."}, "notes": ["Our DFT code projects the states on free atoms' orbitals, made orthogonal by Löwdin's method, and our own script averages over energy, so counts and shares are approximate.", "A shell's centre is the mean energy of the middle 80% of its filled states, over all its element's atoms, and its marks are the means around their 10% and 90% points. Its count includes its share of the bonds, so a formally empty shell has one too.", "Energies are from the Fermi level, and states are counted down to −17 eV. A shell may have gaps between its marks, so its centre is a mean and needn't be a level. Weight in a distant band can pull a mark far out, and the centre too.", "Densities of states are of both spins, and are converged to about 5%, except beside narrow peaks and in dips. Those at the Fermi level are averaged over about 0.1 eV, so beside a steep edge they take in its tail.", "The rest of the states lies in shells that aren't named, such as most elements' outer s, or in no orbital, as between the atoms. Most metals' empty p shells aren't projected on, so their neighbours' counts and shares take in part of that weight.", "The empty d shell of Ca is projected on for the shares, and not for the counts.", "The d shell of Ca is wide enough to take in part of the neighbours' states, so its weight at the Fermi level can be too high.", "These states are calculated without spin–orbit coupling, which would split Sn 5p."], "values": {"filled_shells": {"Ga 4s": {"electrons_per_atom": 1.2, "centre_eV": -6.18, "lower_mark_eV": -9.9, "upper_mark_eV": -2.3}, "Ga 4p": {"electrons_per_atom": 2.6, "centre_eV": -2.81, "lower_mark_eV": -7.6, "upper_mark_eV": -0.6}, "Sn 5s": {"electrons_per_atom": 1.7, "centre_eV": -7.03, "lower_mark_eV": -7.5, "upper_mark_eV": -5.2}, "Sn 5p": {"electrons_per_atom": 4.2, "centre_eV": -1.56, "lower_mark_eV": -2.7, "upper_mark_eV": -0.6}}, "states_at_the_fermi_level_per_eV_per_atom": 0.35, "mean_states_per_eV_per_atom_in_ranges_from_the_fermi_level": {"−1.5 to 0 eV": 0.46, "−0.3 to 0 eV": 0.35, "0 to 0.3 eV": 0.3, "0 to 1.5 eV": 0.42}, "shares_at_the_fermi_level_percent": {"Ga 4p": 41, "Ca 3d": 36, "Sn 5p": 10, "Ga 4s": 4, "the rest": 8}, "states_at_the_fermi_level_per_eV_per_atom_of_its_element": {"Ca 3d": 0.28, "Ga 4s": 0.028, "Ga 4p": 0.32, "Sn 5s": 0.014, "Sn 5p": 0.41}}, "structure": {"cell": {"a": 5.503, "c": 10.09}, "sites": [["Ca", "1a", 0, 0, 0], ["Ca", "2h", "1/3", "2/3", 0.329], ["Ca", "2i", "2/3", "1/3", 0.1947], ["Ga", "2g", 0, 0, 0.2973], ["Ga", "3k", 0.8262, 0.1738, 0.5], ["Sn", "1c", "1/3", "2/3", 0]], "relaxed_in": "r²SCAN", "starting_structure": "a calculated one from the Alexandria database"}, "ground_state": {"method": "r²SCAN", "program": "our DFT code", "energy_above_hull_meV_per_atom": 56, "magnetic_order": "none"}, "notes_on_the_results": {"notes": ["Within 1.5 eV of the Fermi level the density of states, per eV and atom and averaged over about 0.1 eV, is highest (0.79) at +1.10 eV. Within 1.5 eV of the Fermi level it is lowest (0.079) at +0.40 eV."]}, "run_times": {"this_property": ["Our DFT code, r²SCAN single point with density of states, 2 runs (11 atoms, 256 k-points, 1,372-point k-mesh for the density of states): 29 to 33 s each on 16 vCPUs (AMD EPYC).", "Of these, the runs added for the analysis of the shells (methods run: r²SCAN) used 8.8 vCPU-minutes.", "Of these, the runs added for the analysis of the Fermi level (methods run: r²SCAN) used 7.7 vCPU-minutes.", "A calculation may also rest on runs that weren't added for it."]}}